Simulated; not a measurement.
{"formula": "Zr2Pd2AlBi", "space_group": "I-42d", "property": "Seebeck coefficient against doping and temperature", "of": {"carriers": "holes"}, "method": {"name": "Boltzmann equation at a constant relaxation time, on r²SCAN's bands with spin–orbit coupling", "program": "The DFT code and BoltzTraP2 26.3.1", "known_error": "In our tests on 18 doped crystals with gaps under 1 eV in r²SCAN, it missed 76 measured coefficients by 24 μV/K in the median, and nine in ten by under 100."}, "notes": ["BoltzTraP2 interpolated the bands from 161 k-points that symmetry leaves distinct, and misses further points near the edges by about 4 meV.", "In an intermetallic compound of a transition metal, HSE06 can make the gap far too wide.", "The undoped values hang on the gap, and the coefficient above all on the assumption that electrons and holes have the same relaxation time. At 300 K they hold only for a perfect crystal, since a real one's defects can outnumber so few carriers. At 300 K the coefficient can be tens of μV/K off, since the sums count no state over 18 kT from the Fermi level.", "Each mass is that of one parabolic band with as many holes and the same conductivity or Seebeck coefficient. Those are of the holes alone, and count the undoped crystal's own among them.", "The values without an axis are for grains of all orientations side by side.", "While one sign of carrier conducts, the coefficient depends on how the relaxation time changes with energy, and not on its length. The second set of values has scattering in proportion to the density of states, which in doped crystals missed measurements by more, nearly always falling short, and sometimes had the wrong sign.", "Doping only moves the Fermi level in the static crystal's bands, which is crude at 10²¹ per cm³. Phonon drag and polarons are left out, and whether the crystal can be so doped or so heated isn't calculated.", "The remaining notes are on the crystal's structure and ground state.", "In an intermetallic compound, boride, carbide or silicide of a transition metal, the gap in r²SCAN can be too wide as well as too narrow."], "caution": "Some of these results are doubtful; see the notes after them.", "structure": {"cell": {"a": 6.343, "c": 12.669}, "sites": [["Zr", "8c", 0, 0, 0.2448], ["Pd", "8d", 0.2329, 0.25, 0.125], ["Al", "4a", 0, 0, 0], ["Bi", "4b", 0, 0, 0.5]], "relaxed_in": "r²SCAN", "starting_structure": "a calculated one from the Open Quantum Materials Database"}, "values": {"net_doping_per_cm3": [1e+18, 1e+19, 1e+20, 1e+21], "seebeck_coefficient_microvolt_per_K": {"300 K": [655, 457, 264, 106], "600 K": [106, 527, 351, 165], "900 K": [-191, -27, 358, 198]}, "seebeck_coefficient_with_scattering_by_density_of_states_microvolt_per_K": {"300 K": [593, 395, 205, 55], "600 K": [-348, 394, 288, 109], "900 K": [-328, -282, 223, 148]}, "seebeck_coefficient_by_axis_microvolt_per_K": {"a": {"300 K": [662, 464, 270, 112], "600 K": [121, 534, 357, 168], "900 K": [-178, -11, 362, 199]}, "c": {"300 K": [638, 440, 246, 85], "600 K": [62, 507, 333, 152], "900 K": [-226, -74, 345, 194]}}, "conductivity_over_relaxation_time_1e18_per_ohm_m_s": {"300 K": [0.016, 0.16, 1.6, 15], "600 K": [0.036, 0.15, 1.4, 13], "900 K": [0.48, 0.44, 1.3, 11]}, "conductivity_over_relaxation_time_by_axis_1e18_per_ohm_m_s": {"a": {"300 K": [0.017, 0.17, 1.7, 18], "600 K": [0.04, 0.17, 1.6, 16], "900 K": [0.54, 0.49, 1.4, 13]}, "c": {"300 K": [0.014, 0.14, 1.4, 11], "600 K": [0.028, 0.11, 1.1, 9.0], "900 K": [0.38, 0.33, 0.87, 7.4]}}, "undoped_seebeck_coefficient_microvolt_per_K": {"300 K": -428, "600 K": -252, "900 K": -207}, "undoped_seebeck_coefficient_with_scattering_by_density_of_states_microvolt_per_K": {"300 K": -903, "600 K": -464, "900 K": -330}, "undoped_seebeck_coefficient_by_axis_microvolt_per_K": {"a": {"300 K": -472, "600 K": -239, "900 K": -195}, "c": {"300 K": -280, "600 K": -290, "900 K": -240}}, "undoped_conductivity_over_relaxation_time_1e18_per_ohm_m_s": {"300 K": 4.4e-05, "600 K": 0.04, "900 K": 0.49}, "undoped_conductivity_over_relaxation_time_by_axis_1e18_per_ohm_m_s": {"a": {"300 K": 5e-05, "600 K": 0.044, "900 K": 0.55}, "c": {"300 K": 3e-05, "600 K": 0.031, "900 K": 0.39}}, "undoped_carriers_of_each_sign_per_cm3": {"300 K": 770000000000000.0, "600 K": 7.7e+17, "900 K": 1.1e+19}, "fermi_level_below_the_valence_band_top_eV": {"300 K": [-0.13, -0.07, 0.0, 0.1], "600 K": [-0.3, -0.2, -0.08, 0.07], "900 K": [-0.35, -0.32, -0.18, 0.02]}, "conductivity_mass_in_electron_masses": {"300 K": [1.7, 1.7, 1.7, 1.8], "600 K": [1.9, 1.9, 2.0, 2.1], "900 K": [2.3, 2.3, 2.4, 2.5]}, "seebeck_mass_in_electron_masses": {"300 K": [3.5, 3.5, 3.5, 3.8], "600 K": [3.6, 3.6, 3.6, 3.5], "900 K": [3.3, 3.3, 3.3, 3.1]}, "highest_power_factor_over_relaxation_time_1e10_W_per_m_K2_s": {"300 K": 17, "600 K": 36, "900 K": 43}, "doping_at_that_power_factor_per_cm3": {"300 K": 9e+20, "600 K": 1e+21, "900 K": 1e+21}, "seebeck_coefficient_at_that_power_factor_microvolt_per_K": {"300 K": 114, "600 K": 165, "900 K": 198}, "gap_of_these_bands_eV": 0.58}, "ground_state": {"method": "r²SCAN", "program": "dft", "energy_above_hull_meV_per_atom": 13, "magnetic_order": "none"}, "notes_on_the_results": {"notes": ["The undoped crystal's own electrons and holes change the coefficient by 10 μV/K or more up to 10¹⁹ per cm³ at 600 K and up to 10²⁰ at 900 K, and the second set's often at heavier doping and lower temperature too. Those values, of which some even have their sign reversed, hang on the gap, and on giving electrons and holes the same relaxation time. HSE06 gives these bands a gap of 0.68 eV.", "The bands have a gap of 0.58 eV, against a gap of 0.61 eV without spin–orbit coupling.", "Within 0.3 eV of their top, the valence bands have maxima at Γ (one valley, shared by 2 bands), at Γ (one valley, 0.09 eV lower), at the zone-boundary point k = (0, 0, 1) (one valley, 0.13 eV lower) and at Γ (one valley, 0.29 eV lower). Here k is in the reciprocal axes of the conventional cell. Valleys with a barrier of under 15 meV between them count as one.", "The highest power factor is sought among the dopings of 10¹⁷ to 10²¹ per cm³ that give the coefficient the carriers' own sign, and leave the Fermi level within 0.5 eV of the gap. At 600 and 900 K it is still rising at one of those limits."]}, "run_times": {"this_property": ["r²SCAN+SOC single point with band energies, 3 runs (12 atoms, 75 k-points): from 33 s (bands at 20 k-points) to 77 s (bands at 83 k-points) on 16 vCPUs (Intel Xeon), summing to 3.1 min.", "BoltzTraP2, band interpolation and Boltzmann transport (12 atoms, 26 bands, 161 irreducible k-points): 7 s on 4 vCPUs (AMD EPYC).", "BoltzTraP2, band interpolation and search for valleys (12 atoms, 26 bands, 161 irreducible k-points): 3 s on 4 vCPUs (AMD EPYC).", "Together these used 51 vCPU-minutes."]}}